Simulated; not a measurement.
{"formula": "YFe4Si", "space_group": "Cmmm", "property": "plasma frequency and Fermi velocity", "method": {"name": "r²SCAN", "program": "The DFT code and BoltzTraP2 26.3.1", "known_error": "In our tests on 28 metals, its plasma frequencies missed the measured ones by 13% in the median and were mostly too high, most of all in the magnets Fe and FeSn, at 1.7 and 2.6 times the measured."}, "notes": ["BoltzTraP2 interpolated the bands from 531 irreducible k-points. The sums over the Fermi surface are at 300 K, without spin–orbit coupling. The plasma frequency is Drude's, unscreened. All electrons are taken to have one mean free path λ, which isn't calculated. Correlations that make electrons heavier are left out.", "These are the figures of the magnetic order that is given, and can change much with that order.", "The remaining notes are on the crystal's structure and ground state.", "r²SCAN puts the magnetic metals Cr, Fe and Co too low in energy beside many of their compounds, so one that has been made can seem unstable, most of all where that element is among its competing phases.", "r²SCAN can give a metal moments that are too large, or that the real one lacks, and can choose the wrong order."], "values": {"plasma_frequency_eV": 2.59, "rms_fermi_velocity_1e5_m_per_s": 2.73, "resistivity_times_mean_free_path_1e-16_ohm_m2": 21.8, "lowest_plasma_frequency_eV": 1.81, "highest_plasma_frequency_eV": 3.05, "resistivity_times_mean_free_path_along_best_axis_1e-16_ohm_m2": 16.2, "resistivity_times_mean_free_path_along_worst_axis_1e-16_ohm_m2": 42.9}, "structure": {"cell": {"a": 5.047, "b": 8.717, "c": 3.978}, "sites": [["Y", "2a", 0, 0, 0], ["Fe", "4f", 0.25, 0.25, 0.5], ["Fe", "4i", 0, 0.3308, 0], ["Si", "2c", 0.5, 0, 0.5]], "relaxed_in": "r²SCAN", "starting_structure": "a guess, made by putting other elements into another crystal's structure, and relaxing or resizing it with learned potentials"}, "ground_state": {"method": "r²SCAN", "program": "dft", "energy_above_hull_meV_per_atom": 57, "magnetic_order": "antiferromagnetic"}, "notes_on_the_results": {"notes": ["The plasma frequency is 3.05 eV along a, 2.75 along c and 1.81 along b, with a root mean square of 2.59. On their own k-mesh, these sums have 0.50 states per eV and atom at the Fermi level.", "The resistivity times λ is 16.2 × 10⁻¹⁶ Ω m² along a, 19.0 along c and 42.9 along b, with a harmonic mean of 21.8."]}, "run_times": {"this_property": ["r²SCAN single point with band energies, 5 runs (12 atoms, 528 k-points, spin-polarised): from 30 s (bands at 216 k-points) to 79 s (bands at 320 k-points) on 16 vCPUs (AMD EPYC), summing to 3.8 min.", "BoltzTraP2, band interpolation and Boltzmann transport, 3 runs (12 atoms, 12 bands): from 5 s (90 irreducible k-points) to 6 s (531 irreducible k-points) on 4 vCPUs (Intel Xeon), summing to 16 s.", "Together these used 62 vCPU-minutes."]}}